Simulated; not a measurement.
{"formula": "LiAt", "space_group": "P6_3mc", "property": "refractive index and optical absorption", "method": {"name": "r²SCAN with spin–orbit coupling, by independent particles, with the shift that would give HSE06's gap without the coupling, and without excitons, local fields or phonons", "program": "dft", "known_error": "In our tests it missed 15 measured gaps of compounds of Tl, Pb or Bi by 0.4 eV on average, mostly too low, and eight refractive indices were 4% too high."}, "notes": ["Each transition is smeared by 0.1 eV, which limits how well an onset is placed.", "The onsets rest on HSE06's gap, which is too narrow in such halides, and leave out excitons, which lower a real edge and so take back part of that error. In our tests on five, that gap lay from 1.5 eV under the measured edge of absorption to 0.3 above it.", "The remaining notes are on the crystal's structure and ground state.", "Nearly all the compounds of At from which the hull is built are copies of like elements' compounds, so a missing competing phase is likelier than usual.", "Spin–orbit coupling, left out unless a result names it, is strong in At. In our r²SCAN tests it raised four astatides' formation energies by 0.2 eV per At atom, lowered KAtF₄'s by as much, and narrowed the astatides' gaps by up to 0.9 eV.", "The gap in r²SCAN+rVV10 is typically 20 to 30% too narrow, by our tests.", "With spin–orbit coupling a gap in r²SCAN+rVV10 is usually too narrow, so it needn't be nearer the real one than the gap without."], "caution": "The crystal's structure or ground state is in some doubt; see the notes after the results.", "values": {"refractive_index_at_long_wavelengths": 1.95, "electronic_permittivity": 3.79, "refractive_index_at_589_nm": 2.03, "refractive_index_at_589_nm_by_polarisation": {"across c": 2.03, "along c": 2.04}, "birefringence_at_long_wavelengths": 0.009, "birefringence_at_589_nm": 0.011, "abbe_number": 15, "onset_of_direct_absorption_at_1_per_μm_eV": 3.23, "onset_above_band_gap_eV": 0.02, "onset_of_direct_absorption_at_10_per_μm_eV": 4.44, "direct_absorption_at_589_nm_per_μm": 0, "efficiency_of_an_ideal_solar_cell_0.5_μm_thick_by_direct_absorption_percent": 2.5}, "structure": {"cell": {"a": 4.65, "c": 7.561}, "sites": [["Li", "2b", "1/3", "2/3", 0], ["At", "2b", "1/3", "2/3", 0.3765]], "relaxed_in": "r²SCAN+rVV10", "starting_structure": "a guess, made by putting other elements into another crystal's structure, with its cell estimated from like compounds, by learned potentials and a fit to DFT's volumes"}, "ground_state": {"method": "r²SCAN+rVV10", "program": "dft", "energy_above_hull_meV_per_atom": 10, "magnetic_order": "none"}, "notes_on_the_results": {"notes": ["Every transition is moved up by 0.26 eV, which without the coupling would make the least direct gap 4.11 eV, as in HSE06. The coupling narrows r²SCAN's least direct gap by 0.90 eV, to 2.95 eV, which the shift makes 3.21 eV. It narrows r²SCAN's band gap by 0.90 eV, and the same change turns the 4.11 eV in HSE06 into 3.21 eV.", "The polarisations' onsets lie close together: their spread, from where one reaches 1 per μm to where all do, is 0.01 eV.", "Up to 10 eV, the mean ε₂, smoothed by 0.1 eV, has a peak of 6.7 at 7.2 eV.", "Without the coupling, by the same functional and shift, absorption would reach 1 per μm at 4.11 eV, which is at its band gap of 4.11 eV; the index at 589 nm would be 1.97; the Abbe number would be 20.8; a film's efficiency would be 0.0%.", "The remaining notes are on the crystal's structure and ground state.", "The crystal lies 10 meV per atom above another structure of this formula, one built by analogy with a form of LiI, in space group P6_3/mmc."]}, "run_times": {"this_property": ["r²SCAN single point, 2 runs (4 atoms): 4 s (75 k-points) and 6 s (320 k-points) on 4 vCPUs (Intel Xeon).", "r²SCAN single point with band energies, 2 runs (4 atoms, 75 k-points): 3 s (bands at 3 k-points) and 8 s (bands at 60 k-points) on 4 vCPUs (Intel Xeon).", "HSE06 single point with band energies (4 atoms, 48 k-points, bands at 1 k-point): 6 s on 16 vCPUs (Intel Xeon).", "r²SCAN+SOC single point with band energies (4 atoms, 75 k-points, with a search for the band edges over many further k-points): 14 s on 16 vCPUs (Intel Xeon).", "r²SCAN+SOC single point with independent-particle optics (4 atoms, 144 k-points, 31,104-point k-mesh for the optics, 50 empty bands): 16 min on 32 vCPUs (Intel Xeon).", "r²SCAN single point with independent-particle optics (4 atoms, 144 k-points, 31,104-point k-mesh for the optics, 25 empty bands): 3.7 min on 16 vCPUs (Intel Xeon).", "r²SCAN single point with independent-particle optics (4 atoms, 144 k-points, 25 empty bands, k·p interpolation between the k-points): 94 s on 4 vCPUs (Intel Xeon).", "Together these used 9.6 vCPU-hours."]}}